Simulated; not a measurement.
{"formula": "Sn3GeS4", "space_group": "Pm", "property": "phonon spectrum", "method": {"name": "harmonic phonons by finite displacements in r²SCAN+rVV10", "program": "The DFT code for the forces and phonopy 4.13 for the interpolation, with our own scripts for the force constants and sums", "known_error": "In our tests of r²SCAN on insulators without moments, the highest optical frequency at Γ, without any longitudinal shift, was typically 1.3% from the measured one (91 crystals) and the entropy at 298 K 1.2% (62), with nine in ten within about 6 and 4%, but one soft polar mode was 30% too low."}, "notes": ["The force constants are from frozen waves at 8 distinct wavevectors, on a superlattice that is at least 7 Å across.", "The LO–TO splitting is from Born charges and ε∞ found by perturbation theory with r²SCAN.", "The optical frequencies at Γ are without the shift of the longitudinal modes.", "The sums over the modes are given whether or not the crystal survives to each temperature, and leave out anharmonicity and thermal expansion.", "An instability between the calculated wavevectors could be missed, as could a weak one to a uniform strain.", "The Debye temperature is that of a Debye spectrum with the same mean frequency, and can lie far from the usual one, which rests on the sound waves.", "The dispersion's lines are in the reciprocal axes of the conventional cell, and run from Γ up to the wave that doubles the primitive cell. A point with * is interpolated, which is least sure for the lowest branches, and can make a real mode imaginary. At ζ = 0 the longitudinal modes have their shift for that direction. On a superlattice under 10 Å across, a low mode with * can be off by half or more, as one was in our test of HfVGe. Here the interpolation may well make the lowest modes too soft.", "A negative frequency is an imaginary one.", "Wavevectors q are in the reciprocal axes of the conventional cell.", "The values leave out spin–orbit coupling."], "caution": "Some of these results are doubtful; see the notes after them.", "structure": {"cell": {"a": 4.446, "b": 3.87, "c": 11.003, "beta": 90.12}, "sites": [["Sn", "1a", 0, 0, 0], ["Sn", "1a", 0.2444, 0, 0.4868], ["Sn", "1b", 0.4963, 0.5, 0.7304], ["Ge", "1b", 0.7311, 0.5, 0.2333], ["S", "1a", 0.3857, 0, 0.2534], ["S", "1a", 0.8876, 0, 0.7606], ["S", "1b", 0.3904, 0.5, 0.9632], ["S", "1b", 0.8531, 0.5, 0.4478]], "relaxed_in": "r²SCAN+rVV10", "starting_structure": "a calculated one from the Open Quantum Materials Database"}, "values": {"has_imaginary_modes": false, "highest_frequency_cm-1": 313, "optical_frequencies_at_gamma_cm-1": [43, 49, 60, 65, 78, 80, 94, 105, 106, 173, 188, 191, 203, 213, 221, 222, 235, 245, 250, 258, 307], "highest_longitudinal_frequency_at_gamma_cm-1": 313, "frequencies_at_zone_boundary_cm-1": {"q = (0, 0, 1/2)": [30, 31, 32, 34, 42, 46, 68, 77, 84, 94, 104, 107, 176, 185, 204, 214, 217, 220, 230, 242, 250, 256, 292, 313], "q = (1/2, 0, 0)": [42, 49, 59, 61, 62, 65, 68, 73, 97, 101, 111, 117, 190, 196, 217, 223, 224, 224, 227, 239, 267, 270, 294, 297], "q = (1/2, 0, 1/2)": [48, 50, 57, 59, 60, 61, 67, 73, 101, 103, 110, 118, 196, 197, 215, 223, 224, 225, 227, 238, 265, 272, 294, 298], "q = (0, 1/2, 0)": [56, 60, 62, 73, 79, 84, 86, 113, 114, 117, 126, 136, 190, 215, 219, 220, 226, 231, 238, 239, 270, 272, 272, 275], "q = (0, 1/2, 1/2)": [57, 60, 63, 74, 80, 82, 83, 111, 120, 120, 124, 134, 194, 217, 219, 220, 227, 229, 237, 239, 270, 272, 273, 275], "q = (1/2, 1/2, 0)": [59, 64, 65, 72, 73, 80, 83, 89, 101, 103, 124, 128, 176, 182, 189, 191, 199, 221, 229, 232, 238, 245, 249, 268], "q = (1/2, 1/2, 1/2)": [60, 63, 64, 72, 73, 79, 82, 88, 103, 103, 124, 127, 179, 182, 183, 194, 209, 228, 236, 236, 240, 246, 246, 258]}, "dispersion_cm-1": {"(ζ, 0, 0)": {"ζ = 0": [0, 0, 0, 43, 49, 60, 65, 78, 80, 96, 105, 113, 173, 188, 192, 213, 214, 222, 222, 245, 246, 256, 294, 308], "ζ = 1/8*": [23, 24, 24, 47, 51, 54, 65, 77, 88, 97, 104, 111, 177, 192, 194, 210, 215, 224, 224, 244, 251, 258, 294, 306], "ζ = 1/4*": [39, 43, 44, 47, 54, 56, 66, 76, 95, 97, 104, 112, 185, 194, 203, 212, 219, 223, 227, 241, 259, 264, 294, 301], "ζ = 3/8*": [42, 47, 55, 57, 59, 63, 66, 74, 96, 100, 109, 116, 191, 193, 215, 216, 222, 224, 228, 240, 264, 269, 294, 298], "ζ = 1/2": [42, 49, 59, 61, 62, 65, 68, 73, 97, 101, 111, 117, 190, 196, 217, 223, 224, 224, 227, 239, 267, 270, 294, 297]}, "(0, ζ, 0)": {"ζ = 0": [0, 0, 0, 43, 49, 60, 65, 78, 80, 94, 105, 106, 186, 191, 203, 211, 221, 222, 235, 245, 250, 258, 270, 307], "ζ = 1/8*": [-16, 24, 42, 50, 55, 63, 78, 81, 90, 92, 100, 105, 191, 197, 206, 213, 222, 227, 238, 246, 250, 255, 272, 300], "ζ = 1/4*": [-10, 46, 55, 60, 74, 78, 83, 94, 98, 100, 106, 120, 191, 207, 213, 217, 224, 233, 240, 244, 256, 256, 274, 287], "ζ = 3/8*": [40, 57, 64, 69, 78, 80, 90, 106, 109, 114, 115, 136, 191, 214, 216, 219, 228, 231, 236, 241, 264, 266, 275, 277], "ζ = 1/2": [56, 60, 62, 73, 79, 84, 86, 113, 114, 117, 126, 136, 190, 215, 219, 220, 226, 231, 238, 239, 270, 272, 272, 275]}, "(0, 0, ζ)": {"ζ = 0": [0, 0, 0, 44, 49, 60, 65, 78, 80, 95, 105, 107, 173, 188, 202, 213, 215, 222, 228, 240, 250, 257, 292, 313], "ζ = 1/8*": [8, 9, 12, 43, 48, 59, 66, 78, 81, 95, 105, 107, 174, 187, 202, 213, 215, 222, 228, 240, 250, 257, 292, 313], "ζ = 1/4*": [17, 17, 24, 41, 44, 56, 67, 77, 82, 94, 105, 107, 174, 186, 203, 214, 214, 221, 229, 241, 250, 257, 292, 313], "ζ = 3/8*": [24, 25, 34, 37, 39, 51, 67, 77, 84, 94, 104, 107, 175, 185, 203, 214, 216, 220, 229, 241, 250, 256, 292, 313], "ζ = 1/2": [30, 31, 32, 34, 42, 46, 68, 77, 84, 94, 104, 107, 176, 185, 204, 214, 217, 220, 230, 242, 250, 256, 292, 313]}}, "density_of_states": {"bin_width_cm-1": 20, "percent_of_modes": [0, 3, 11, 11, 11, 11, 3, 0, 0, 8, 10, 13, 8, 8, 3, 0]}, "mean_frequency_cm-1": 156, "mean_frequency_by_element_cm-1": {"Sn": 95, "Ge": 126, "S": 209}, "debye_temperature_of_the_mean_frequency_K": 299, "widest_gap_cm-1": 36, "branch_groups": [{"branches": 12, "range_cm-1": [0, 137], "kinetic_energy_percent": {"Sn": 65, "Ge": 19, "S": 16}}, {"branches": 12, "range_cm-1": [173, 313], "kinetic_energy_percent": {"S": 84}}], "zero_point_energy_meV_per_atom": 29.0, "vibrational_free_energy_meV_per_atom": {"50 K": 28, "100 K": 23, "200 K": 0, "298 K": -34, "600 K": -179, "1000 K": -432}, "vibrational_entropy_J_per_K_mol_atoms": {"50 K": 5.8, "100 K": 14.6, "200 K": 28.1, "298 K": 37.3, "600 K": 54.2, "1000 K": 66.8}, "isochoric_heat_capacity_J_per_K_mol_atoms": {"50 K": 9.0, "100 K": 16.4, "200 K": 22.0, "298 K": 23.5, "600 K": 24.6, "1000 K": 24.8}, "isochoric_specific_heat_at_298_K_J_per_g_K": 0.338, "mean_on_site_force_constant_N_per_m": {"Sn": 86, "Ge": 88, "S": 90}, "rms_displacement_along_one_axis_at_298_K_Å": null, "rms_displacement_along_one_axis_at_0_K_Å": null, "rms_displacement_by_axis_at_298_K_Å": null}, "ground_state": {"method": "r²SCAN+rVV10", "program": "dft", "energy_above_hull_meV_per_atom": 15, "magnetic_order": "none"}, "notes_on_the_results": {"notes": ["No mode is imaginary at the wavevectors that were calculated. Between them the interpolation dips to 18i cm⁻¹ in a few modes, which is probably its own error. Calculated directly at q = (0, 1/5, 0), where it gave 18i, the lowest mode is 37 cm⁻¹.", "The zone's boundary is listed only where a wave doubles the cell. The softest mode there has 75% of its kinetic energy on Sn and 19% on S, and moves the atoms mostly along a.", "The displacements are unsettled and may be far off, and the sums at 50 to 200 K are less sure than the rest, since they rest on the longest waves, which the interpolation makes too soft.", "The remaining notes are on the crystal's structure and ground state.", "At its size, the gap in r²SCAN+rVV10 is typically 20 to 40% too narrow, by our tests, and can be under half the real one."]}, "run_times": {"this_property": ["r²SCAN+rVV10 single point, 34 runs (8 atoms): from 16 s (120 k-points) to 27 s (128 k-points) on 4 vCPUs (AMD EPYC), summing to 13 min.", "r²SCAN+rVV10 single point, 108 runs: from 7 s (16 atoms, 64 k-points) to 31 s (40 atoms, 24 k-points) on 16 vCPUs (AMD EPYC), summing to 25 min.", "r²SCAN DFPT permittivity and Born charges with their ground state (8 atoms, 120 k-points, further k-points of its own for the field's response): 38 s on 16 vCPUs (AMD EPYC).", "phonopy, phonon spectrum and thermal properties from given force constants (8 atoms): 3 s on 4 vCPUs (AMD EPYC).", "phonopy, phonon density of states from given force constants (8 atoms): 2 s on 4 vCPUs (AMD EPYC).", "phonopy, phonon dispersion from given force constants (8 atoms): 2 s on 4 vCPUs (AMD EPYC).", "Together these used 7.8 vCPU-hours."]}}